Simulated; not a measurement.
{"material": "a (001) superlattice of perovskite SrTiO₃ and BaZrO₃, with 3 and 1 planes of cations in turn, stress-free", "wanted": "its permittivity, soft modes and gap, as a capacitor's dielectric", "series": ["a (001) superlattice of perovskite SrTiO₃ and another oxide, with 3 and 1 planes of cations in turn, stress-free: that oxide changes", "a (001) superlattice of perovskite SrTiO₃ and BaZrO₃, stress-free: the number of planes of each changes", "a (hkl) superlattice of perovskite SrTiO₃ and BaZrO₃, with 3 and 1 planes of cations in turn, stress-free: the layers' plane changes"], "method": "Plane-wave PAW DFT in VASP 6.6.1 (a patched build, r10), at 0 K and without spin, in a neutral periodic cell, Sr₆Ba₂Ti₆Zr₂O₂₄. It has a cutoff of 600 eV, mostly the GW potentials, a correction for Pulay stress, and 8 k-points, moved a quarter of a step off Γ. The learned potential PET-MAD searched for distortions from 34 shaken starts, and PBEsol relaxed its lowest 3 minima and went on from the lowest. Each functional relaxed the atoms and the lattice itself, and went on downhill wherever a vibration at Γ was unstable, alone or with a strain, whose stiffness was taken from the learned potential. So only distortions with this cell's period were tried. Force constants are by central differences: along all 117 directions in PBEsol, and along the soft and polar ones (22 in r²SCAN+rVV10 and 22 in the LDA) in the others, with PBEsol's between the rest. Optical permittivities and Born charges are by perturbation theory, which VASP doesn't have for meta-GGAs. So each permittivity that is labelled r²SCAN+rVV10 has that functional's structure and forces, but PBEsol's optical part and Born charges on that structure. For fields of 1 MV/cm, the atoms are relaxed at fixed strain under the field's forces on their zero-field Born charges, with the symmetry that the field leaves. Gaps are on a finer mesh through Γ. A hybrid's is for the r²SCAN+rVV10 structure, as PBEsol's gap there plus the hybrid's change from it on a coarse mesh. The dielectric-dependent hybrid is PBE0 with its share of exact exchange set to 1 over PBEsol's mean optical permittivity there.", "definitions": "Permittivities are relative and at fixed strain, for one domain with classical ions at 0 K, and have no part from moving walls, hopping defects or carriers. a, b and c are the conventional axes of the ideal perovskite structure, as this cell deforms them. Where it shears them, values along a, b and c are along the three perpendicular directions that lie nearest to them. A mean is a third of the trace. A numerical range is for every force constant being 0.1 eV/Å² stiffer or softer, and a permittivity is given as over a value where a direction that carries a dipole is too flat to resolve. The permittivity between two fields is the change in electric displacement over the change in field, each applied to the relaxed cell. An axis's soft mode is the lowest transverse vibration that gives at least a tenth of the ions' permittivity along it, or else the one that gives most. Where several give about a tenth, a slight change in the forces can change which that is. A negative frequency is an imaginary one. A polar distortion is one that allows a polarisation which the ions on their ideal sites wouldn't, and may be only a dopant's off-centring. Shifts are from the nearest ideal sites, less the anions' mean shift. Their polarisation has no part from the electrons, and includes that of the atoms that move around a dopant or vacancy, which isn't ferroelectricity. Space groups hold within 0.012 Å, and coordinations are Hoppe's effective ones. A cell's framework is the bonds of the cations on Ti's sites, up to 1.3 times each one's mean length. The cell counts as its phase while it keeps most of the ideal framework's bonds, gains few others, and keeps roughly its shape, so it may be tilted, distorted, or rebuilt around a dopant.", "known_errors": ["Against measurements, where the first method is judged by marks that were set beforehand. In these checks alone, a cell with any polar distortion counts as having a 1/ε of 0, since none of the measured crystals is ferroelectric.", "1/ε of titanates and KTaO₃ at room temperature, in r²SCAN+rVV10, PBEsol and the LDA: 5 values are off by a mean 46%, 61% and 32%, or with signs −43%, −61% and −12% (mark 20%). That misses. Scored again afterwards, with each polar cell's own permittivity: 5 values are off by a mean 36%, 42% and 32%, or with signs −33%, −41% and −12%.", "1/ε of rutile, titanates and BaZrO₃ under 50 K, in r²SCAN+rVV10, PBEsol and the LDA: 6 values are off by a mean 32%, 49% and 31%, or with signs −27%, −49% and −2.7% (mark 20%). That misses.", "1/ε between undoped oxides or their axes, in r²SCAN+rVV10, PBEsol and the LDA: 20 changes are off by 23%, 24% and 26% of their mean size (mark 50%); the sign is right in 20, 20 and 20 of 20 (mark 80%). That passes. Scored again afterwards, with each polar cell's own permittivity: 20 changes are off by 24%, 26% and 26% of their mean size; the sign is right in 20, 19 and 20 of 20.", "Whether a crystal, alloy or strained film is ferroelectric when cold, in r²SCAN+rVV10, PBEsol and the LDA: it's right in 17, 15 and 17 of 19 (mark 80%). That passes.", "SrTiO₃'s permittivity between ±1 MV/cm at room temperature, from a fit that is probably extrapolated, and which of two directions in rutile a field lowers more, in r²SCAN+rVV10, PBEsol and the LDA: 1 value is off by 39%, 54% and 17%, or with signs 39%, 54% and 17% (mark 30%); the sign is right in 1, 1 and 1 of 1 (mark 100%). That misses.", "Undoped oxides' soft modes at room temperature, in r²SCAN+rVV10, PBEsol and the LDA: 11 values are off by a mean 17%, 27% and 15%, or with signs −14%, −27% and −9% (mark 15%). That misses.", "Undoped oxides' lattice constants at room temperature, in r²SCAN+rVV10, PBEsol and the LDA: 12 values are off by a mean 0.2%, 0.3% and 1.2%, or with signs −0.2%, −0.3% and −1.2% (mark 0.5%). That passes.", "Undoped oxides' optical permittivity, which for the first method is PBEsol's on its structure, in r²SCAN+rVV10, PBEsol and the LDA: 7 values are off by a mean 15%, 16% and 15%, or with signs 15%, 16% and 15% (mark 10%). That misses.", "Undoped oxides' gaps, mostly optical ones, in HSE06, the dielectric-dependent hybrid, r²SCAN+rVV10, PBEsol and the LDA: 18 values are off by a mean 8%, 6%, 29%, 42% and 40%, or with signs −2.6%, 3.0%, −29%, −42% and −40% (mark 10%); 11 changes are off by 38%, 20%, 38%, 48% and 43% of their mean size (mark 50%); the sign is right in 10, 11, 10, 9 and 10 of 11 (mark 80%). That passes.", "No superlattice has a check against measurements.", "Undoped SrTiO₃ is slightly ferroelectric here in r²SCAN+rVV10 and PBEsol, but not in the LDA, so a change that undoes this can raise its permittivity. The real crystal isn't polar even when cold, because of its ions' quantum motion, which is left out here.", "A ferroelectric cell's permittivity is that of one frozen domain. So a dopant or strain that makes it more polar can lower it here, and yet raise it at room temperature, by bringing the Curie point nearer. No such permittivity has a check against measurements.", "A finer k-mesh moved a soft mode's force constant by up to 0.1 eV/Å² in rutile, anatase and SrTiO₃, which is about 3% of a permittivity of 100, and 30% of one of 1,000. Equivalent axes can differ by as much. Four cases were repeated whole on finer meshes, which moved their gaps by under 1%.", "In the first 63 repeats in Quantum ESPRESSO, with other potentials, PBEsol's 1/ε differed by a median 3%. Soft crystals differed more: KTaO₃'s permittivity was about 330 here and 2,500 there, and BaO's 109 and 75.", "The learned potential slightly favours polar forms. Of the first 135 cells that were searched again from another seed, two ended lower, by 1 and 4 meV per formula unit. "], "doubts": ["Some of these results are doubtful; see the notes after them."], "static_permittivity_normal_to_the_layers": {"r²SCAN+rVV10": 82.1, "PBEsol": 85.4, "LDA": 78.8}, "static_permittivity_along_a_b_c": {"r²SCAN+rVV10": [51.0, 51.0, 82.1], "PBEsol": [49.9, 49.9, 85.4], "LDA": [67.0, 67.0, 78.8]}, "mean_static_permittivity": {"r²SCAN+rVV10": 61.4, "PBEsol": 61.7, "LDA": 71.0}, "principal_static_permittivities": {"r²SCAN+rVV10": [38.7, 63.3, 82.2], "PBEsol": [38.5, 61.1, 85.5], "LDA": [52.0, 78.9, 82.0]}, "optical_permittivity_along_a_b_c": {"PBEsol on the r²SCAN+rVV10 structure": [5.48, 5.48, 5.74], "PBEsol": [5.46, 5.46, 5.72], "LDA": [5.63, 5.63, 5.81]}, "normal to the layers": {"static_permittivity's_numerical_range": {"r²SCAN+rVV10": [79.0, 86.1], "PBEsol": [81.8, 89.8], "LDA": [75.8, 82.2]}, "permittivity_between_fields_of_±1_MV_per_cm": {"r²SCAN+rVV10": 80.3, "PBEsol": 84.5, "LDA": 78.7}, "polarisation_gained_in_each_field_uC_per_cm2": {"r²SCAN+rVV10": [7.57, 6.48], "PBEsol": [8.05, 6.74], "LDA": [7.51, 6.24]}, "energy_stored_in_each_field_J_per_cm3": {"r²SCAN+rVV10": [3.81, 3.12], "PBEsol": [4.09, 3.25], "LDA": [3.81, 3.02]}}, "soft_mode_along_a_b_c_per_cm": {"r²SCAN+rVV10": [136, 136, 153], "PBEsol": [131, 131, 149], "LDA": [135, 135, 154]}, "its_share_of_the_ions'_permittivity": {"r²SCAN+rVV10": [0.18, 0.18, 0.49], "PBEsol": [0.11, 0.11, 0.33], "LDA": [0.12, 0.12, 0.33]}, "the_cell's_lowest_and_highest_optical_vibration_per_cm": {"PBEsol": [52, 821]}, "gap_eV": {"r²SCAN+rVV10": 2.73, "PBEsol": 2.41, "LDA": 2.23, "HSE06": 3.86, "dielectric-dependent hybrid": 3.96}, "dielectric-dependent_hybrid's_share_of_exact_exchange": 0.18, "space_group": {"r²SCAN+rVV10": "Pc, with a polar distortion", "PBEsol": "Pc, with a polar distortion", "LDA": "Pc, with a polar distortion"}, "a_b_c_A": {"r²SCAN+rVV10": [3.988, 3.988, 3.97], "PBEsol": [3.982, 3.982, 3.957], "LDA": [3.934, 3.934, 3.932]}, "angles_deg": {"r²SCAN+rVV10": [89.9, 90.1, 90.2], "PBEsol": [89.9, 90.1, 90.2], "LDA": [89.9, 90.1, 90.1]}, "volume_per_formula_unit_A3": {"r²SCAN+rVV10": 63.13, "PBEsol": 62.74, "LDA": 60.85}, "mean_polar_shift_of_Ti_along_a_b_c_A": {"r²SCAN+rVV10": [-0.109, 0.109, -0.041], "PBEsol": [-0.116, 0.116, -0.044], "LDA": [-0.091, 0.091, -0.045]}, "polarisation_of_the_ions'_shifts_by_formal_charges_uC_per_cm2": {"r²SCAN+rVV10": 18.5, "PBEsol": 20.3, "LDA": 16.6}, "mean_angle_at_the_anions_that_join_octahedra_deg": {"r²SCAN+rVV10": 169.1, "PBEsol": 167.6, "LDA": 168.0}, "what_explains_them_in_r²SCAN+rVV10": {"by_element": {"Sr": {"mean_bond_A": 2.753, "shortest_bond_A": 2.574, "coordination": 11.1, "largest_shift_A": 0.22, "mean_PBEsol_born_charge_along_a_b_c_e": [2.56, 2.56, 2.53]}, "Ba": {"mean_bond_A": 2.812, "shortest_bond_A": 2.681, "coordination": 10.6, "largest_shift_A": 0.18, "mean_PBEsol_born_charge_along_a_b_c_e": [2.73, 2.73, 2.91]}, "Ti": {"mean_bond_A": 1.944, "shortest_bond_A": 1.868, "coordination": 5.4, "largest_shift_A": 0.22, "mean_PBEsol_born_charge_along_a_b_c_e": [6.15, 6.15, 6.59]}, "Zr": {"mean_bond_A": 2.073, "shortest_bond_A": 2.042, "coordination": 5.9, "largest_shift_A": 0.06, "mean_PBEsol_born_charge_along_a_b_c_e": [6.17, 6.17, 6.76]}, "O": {"largest_shift_A": 0.51, "mean_PBEsol_born_charge_along_a_b_c_e": [-2.92, -2.92, -3.09]}}, "framework's_bonds": {"ideal": 48, "lost": 0, "new": 0}, "valence_edge": {"over_the_mean_potential_at_the_oxygen_cores_eV": 122.04, "elements'_shares": {"O": 0.98}}, "conduction_edge": {"over_the_mean_potential_at_the_oxygen_cores_eV": 124.78, "elements'_shares": {"Ti": 0.88, "O": 0.1}}}, "changes": {"from": "perovskite SrTiO₃, stress-free", "1000 over the mean static permittivity": {"r²SCAN+rVV10": 14.8, "PBEsol": 13.1, "LDA": 12.6, "methods_agree_on_the_sign": "yes"}, "the gap, in eV": {"r²SCAN+rVV10": 0.35, "PBEsol": 0.29, "LDA": 0.25, "HSE06": 0.37, "dielectric-dependent hybrid": 0.54, "methods_agree_on_the_sign": "yes"}}, "r²SCAN+rVV10_structure": {"cell_A": [[3.981, 3.981, 0.0], [3.994, -3.994, -0.004], [0.008, -0.008, -15.88]], "fractional_positions": {"Sr": "0.9993 0.9835 0.7475; 0.0016 0.9865 0.5062; 0.0018 0.9894 0.9875; 0.5007 0.4835 0.7475; 0.4984 0.4865 0.5062; 0.4982 0.4894 0.9875", "Ba": "0.0002 0.9993 0.2606; 0.4998 0.4993 0.2606", "Ti": "0.9993 0.4792 0.8692; 0.9994 0.4799 0.6271; 0.0000 0.4834 0.3851; 0.5007 0.9792 0.8692; 0.5006 0.9799 0.6271; 0.5000 0.9834 0.3851", "Zr": "0.0005 0.5001 0.1224; 0.4995 0.0001 0.1224", "O": "0.9836 0.5139 0.7468; 0.0117 0.5147 0.5049; 0.9941 0.5049 0.2581; 0.0168 0.5094 0.9892; 0.2382 0.2485 0.8637; 0.5164 0.0139 0.7468; 0.2491 0.2613 0.6293; 0.4883 0.0147 0.5049; 0.2437 0.2570 0.3839; 0.5059 0.0049 0.2581; 0.3090 0.3101 0.1214; 0.4832 0.0094 0.9892; 0.2618 0.7485 0.8637; 0.2509 0.7613 0.6293; 0.2563 0.7570 0.3839; 0.1910 0.8101 0.1214; 0.7448 0.2654 0.8717; 0.7552 0.7654 0.8717; 0.7553 0.2563 0.6225; 0.7447 0.7563 0.6225; 0.7499 0.2636 0.3877; 0.7501 0.7636 0.3877; 0.8081 0.1935 0.1151; 0.6919 0.6935 0.1151"}}, "notes_on_the_results": {"doubts": ["In r²SCAN+rVV10, PBEsol and the LDA the cell is polar, so its permittivity may be a frozen ferroelectric's, and far from that at room temperature."]}, "run_times": ["a search with the learned potential PET-MAD, 3 runs (20 to 40 atoms): 70 to 326 s each on 16 vCPUs (AMD EPYC, Intel Xeon).", "PBEsol relaxation in VASP, 4 runs (40 atoms): 232 to 1,036 s each on 32 vCPUs (AMD EPYC, Intel Xeon).", "PBEsol forces on displaced atoms in VASP, 7 runs (40 atoms): 1,333 to 2,278 s each on 32 vCPUs (AMD EPYC, Intel Xeon).", "r²SCAN+rVV10 relaxation in VASP, 2 runs (40 atoms): 701 to 1,690 s each on 32 vCPUs (AMD EPYC).", "PBEsol permittivity and Born charges by perturbation theory in VASP, 2 runs (40 atoms): 1,336 to 2,226 s each on 32 vCPUs (AMD EPYC).", "r²SCAN+rVV10 forces on displaced atoms in VASP, 6 runs (40 atoms): 837 to 1,658 s each on 32 vCPUs (AMD EPYC).", "r²SCAN+rVV10 relaxation under constant forces in VASP, 4 runs (40 atoms): 621 to 1,756 s each on 32 vCPUs (AMD EPYC).", "r²SCAN+rVV10 levels on a fine mesh in VASP (40 atoms): 499 s on 32 vCPUs (Intel Xeon).", "PBEsol relaxation under constant forces in VASP, 2 runs (40 atoms): 344 to 473 s each on 32 vCPUs (AMD EPYC, Intel Xeon).", "PBEsol levels on a fine mesh in VASP, 2 runs (40 atoms): 313 to 561 s each on 32 vCPUs (AMD EPYC, Intel Xeon).", "LDA relaxation in VASP (40 atoms): 388 s on 32 vCPUs (Intel Xeon).", "LDA forces on displaced atoms in VASP, 3 runs (40 atoms): 236 to 1,183 s each on 32 vCPUs (AMD EPYC, Intel Xeon).", "LDA permittivity and Born charges by perturbation theory in VASP (40 atoms): 3,270 s on 32 vCPUs (Intel Xeon).", "LDA relaxation under constant forces in VASP, 2 runs (40 atoms): 340 to 519 s each on 32 vCPUs (AMD EPYC).", "LDA levels on a fine mesh in VASP (40 atoms): 451 s on 32 vCPUs (AMD EPYC).", "HSE06 single point in VASP, 3 runs (20 to 40 atoms): 317 to 1,790 s each on 32 vCPUs (AMD EPYC).", "dielectric-dependent hybrid single point in VASP (40 atoms): 1,710 s on 32 vCPUs (Intel Xeon).", "PBEsol relaxation in VASP, 6 runs (20 atoms): 125 to 1,376 s each on 16 vCPUs (AMD EPYC, Intel Xeon).", "PBEsol forces on displaced atoms in VASP, 3 runs (20 atoms): 1,087 to 1,289 s each on 16 vCPUs (AMD EPYC).", "r²SCAN+rVV10 relaxation in VASP, 4 runs (20 atoms): 293 to 1,271 s each on 16 vCPUs (AMD EPYC, Intel Xeon).", "PBEsol permittivity and Born charges by perturbation theory in VASP, 2 runs (20 atoms): 784 to 1,308 s each on 16 vCPUs (AMD EPYC).", "r²SCAN+rVV10 forces on displaced atoms in VASP, 5 runs (20 atoms): 593 to 1,099 s each on 16 vCPUs (AMD EPYC).", "LDA relaxation in VASP, 2 runs (20 atoms): 296 to 856 s each on 16 vCPUs (AMD EPYC).", "LDA forces on displaced atoms in VASP, 3 runs (20 atoms): 135 to 508 s each on 16 vCPUs (AMD EPYC).", "PBEsol levels on a fine mesh in VASP, 2 runs (20 atoms): 147 to 176 s each on 16 vCPUs (AMD EPYC, Intel Xeon)."]}